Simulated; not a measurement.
{"formula": "Ti3O3N2", "space_group": "Cmcm", "property": "point defect", "of": {"defect": "Al on Ti's site", "site": ["Ti", "4c", 0, 0.1992, 0.25]}, "method": {"name": "DD-RSH-CAM supercell at one k-point, with the atoms held where r²SCAN left them after a search in PBEsol, and corrected for its size", "program": "VASP 6.6.1, with our DFT code for the band gap and the permittivities, and pydefect 0.10.1 for the correction", "known_error": "Four deep acceptors' levels were 0.4 to 1.2 eV deeper than measured."}, "notes": ["Charges from +1 to −1 were calculated, in a supercell of 80 atoms whose images lie 9.7 Å apart. There, at one mean-value k-point, away from Γ, VASP relaxed nine defect structures with PBEsol, and then, with r²SCAN, the best at each charge that the defect held. A relaxation stops, often at its first step in the second functional, once it is predicted to gain under 4 meV more in the first or 8 meV in the second, and that gain is counted. One that runs out of steps may have up to 50 meV left. The size correction (after Kumagai and Oba) uses a static permittivity of 22 to 58 by axis. Of two sites it is on the one that is lowest at a charge of −1, by 0.31 eV in PBEsol. Its other charges were started only there, and on another site its levels may differ.", "Only the nearest neighbours are listed, so longer bonds may be left out.", "The remaining notes are on the crystal's structure and ground state.", "The gap in r²SCAN is typically 20 to 30% too narrow, by our tests."], "caution": "Some of these results are doubtful; see the notes after them.", "values": {"host_band_gap_eV": 3.24, "stable_charges": [0, -1], "further_charges_may_be_stable": true, "transition_levels": [{"charges": "0/-1", "above_valence_band_eV": 0.48, "below_conduction_band_eV": 2.76}]}, "structure": {"cell": {"a": 3.814, "b": 9.749, "c": 9.833}, "sites": [["Ti", "4c", 0, 0.1992, 0.25], ["Ti", "8f", 0, 0.1433, 0.5528], ["O", "4c", 0, 0.7511, 0.25], ["O", "8f", 0, 0.0449, 0.118], ["N", "8f", 0, 0.3071, 0.0772]], "relaxed_in": "r²SCAN", "starting_structure": "a calculated one from the Materials Project"}, "ground_state": {"method": "r²SCAN", "program": "our DFT code", "energy_above_hull_meV_per_atom": 14, "magnetic_order": "none"}, "notes_on_the_results": {"notes": ["VASP then ran DD-RSH-CAM on two of the defect's structures and on the perfect cell, with the atoms held. Those are the states that were stable in r²SCAN or might become so, and the hybrid hasn't tested any other charge. The valence-band top is the perfect cell's highest level, moved by r²SCAN's step from its k-point to the true top, and the gap of 3.2 eV is DD-RSH-CAM's by our DFT code. DD-RSH-CAM's share of exact exchange falls from 100% at short range to 13% at long range, which is the inverse of the crystal's electronic permittivity, and is half way between at 0.3 Å. Where a band edge is made of d levels whose shell isn't full, DD-RSH-CAM's gap can be far too wide: by 1 to 3 eV in the monoxides from MnO to NiO (Liu et al., 2020, J. Phys.: Condens. Matter 32, 015502). In our tests it is 0.7 eV too wide in TiO₂, whose shell is empty, and in LiCoO₂, whose cobalt has no moment, it is 6.5 eV where HSE06 gives 4.2.", "As the Fermi level rises through the gap, the defect's charge goes from 0 to −1. (0/−1) lies 0.48 eV above the valence-band top and 2.76 eV below the conduction-band bottom. No positive state was found to be stable in the gap (but no starting structure put a second hole into the first one's distortion).", "Counting from the valence-band top, the study from r²SCAN's energies, in HSE06's gap of 2.7 eV, has (0/−1) at 0.08 eV. That puts (0/−1) 2.65 eV below HSE06's conduction-band bottom. That study's energy at a charge of 0 isn't plain r²SCAN's, whose self-interaction tends to spread a carrier. The trapped hole's energy is taken from its orbital, as calculated in the same structure without that carrier.", "At a charge of −1, it has 4 O at 1.88 to 1.97 Å and 2 N at 2.04 Å, where Ti had 4 O at 1.98 Å and 2 N at 2.00 Å. At a charge of 0, with one unpaired electron and 50% of the atoms' spin on one N, it has 4 O at 1.86 to 1.96 Å and 2 N at 2.00 to 2.03 Å, where Ti had 4 O at 1.98 Å and 2 N at 2.00 Å.", "At a charge of 0, DD-RSH-CAM leaves a force of 0.9 eV/Å, net of any in the perfect cell, on an atom, so that state might gain up to some tenths of an eV by relaxing.", "Another form of this crystal is 4 meV per atom lower, so this one may be unstable to a distortion that this supercell can't hold."]}, "run_times": {"this_property": ["Our DFT code, r²SCAN DFPT permittivity and Born charges with their ground state (16 atoms, 80 k-points, further k-points of its own for the field's response): 17 s on 16 vCPUs (AMD EPYC).", "Our DFT code, RPA@r²SCAN dielectric matrix at one q-point with its ground state (16 atoms, 3 k-points, 762 empty bands, 150 eV screening cutoff): 11 s on 16 vCPUs (AMD EPYC).", "Our DFT code, DD-RSH-CAM single point (16 atoms, 81 k-points): 69 s on 16 vCPUs (AMD EPYC).", "Our DFT code, DD-RSH-CAM's screened stand-in single point with band energies (16 atoms, 81 k-points, bands at 3 k-points): 94 s on 16 vCPUs (AMD EPYC).", "Our DFT code, r²SCAN single point (16 atoms, 48 k-points): 15 s on 4 vCPUs (Intel Xeon).", "Our DFT code, HSE06 single point with band energies (16 atoms, 81 k-points, bands at 3 k-points): 98 s on 16 vCPUs (AMD EPYC).", "Our DFT code, r²SCAN single point with band energies (16 atoms, 108 k-points, bands at 4 k-points): 11 s on 4 vCPUs (AMD EPYC).", "Our DFT code, r²SCAN DFPT Γ-point phonons, permittivity and Born charges with their ground state (16 atoms, 80 k-points, further k-points of its own for the field's response): 36 s on 16 vCPUs (AMD EPYC).", "pydefect, finite-size charge corrections, 14 runs: 2 to 4 s each on 4 vCPUs, summing to 41 s.", "Its runs, timed or not, include those on the perfect crystal, and the semilocal search for the defect's structures."]}}